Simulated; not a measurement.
{"formula": "SrAg4F12", "space_group": "Im-3m", "property": "electric field gradients and quadrupole couplings", "method": {"name": "r²SCAN", "program": "dft", "known_error": "In our tests on 74 crystals, 83 quadrupole couplings of various elements lay typically 10% from the measured ones, and within 25% four times in five, though small ones can be far off."}, "notes": ["The gradients are for atoms at rest. Vzz is the tensor's principal value of largest size."], "caution": "Some of these results are doubtful; see the notes after them.", "values": {"sites": {"Ag": {"Vzz_1e21_V_per_m2": 0.99, "asymmetry": 0.0, "Vzz_axis": "along ⟨111⟩"}, "Sr": {"Vzz_1e21_V_per_m2": 0.0}, "F": {"Vzz_1e21_V_per_m2": 20.9, "asymmetry": 0.17}}}, "structure": {"cell": {"a": 8.345}, "sites": [["Ag", "8c", 0.25, 0.25, 0.25], ["Sr", "2a", 0, 0, 0], ["F", "24h", 0, 0.2308, 0.2308]], "relaxed_in": "r²SCAN", "starting_structure": "a calculated one from the Alexandria database"}, "ground_state": {"method": "r²SCAN", "program": "dft", "energy_above_hull_meV_per_atom": 36, "magnetic_order": "none"}, "notes_on_the_results": {"notes": ["Among the atoms of Ag, Vzz lies along 4 different directions.", "By Löwdin's projections, Ag's d orbitals hold 9.19 electrons, and dxy + dx²−y² − (dxz + dyz)/2 − dz² is +0.11, with z along the axis of Vzz. These counts move charge from anions to cations, so they compare only between sites with like neighbours, and to about 0.03 electron. A positive imbalance makes Vzz more positive, but uneven p orbitals, which aren't counted, often outweigh it.", "At F, a coarser mesh of k-points may change the gradient by up to a quarter, or by 0.04 × 10²¹ V/m² where it is small.", "The remaining notes are on the crystal's structure and ground state.", "The crystal's relaxation began in space group Im-3 with 17 atoms in the primitive cell, and ended within 0.03 Å of the higher symmetry of space group Im-3m.", "By the formula's charges, there are holes on its Ag or its anions, which r²SCAN may spread too far. So the real crystal may have moments or a gap, as most other salts with such holes do in our calculations."]}, "run_times": {"this_property": ["r²SCAN single point with electric field gradients (17 atoms, 9×9×9 k-mesh): 7 s on 16 vCPUs (AMD EPYC).", "r²SCAN single point with electric field gradients (17 atoms, 7×7×7 k-mesh): 11 s on 4 vCPUs (AMD EPYC).", "r²SCAN single point (17 atoms, 9×9×9 k-mesh): 11 s on 16 vCPUs (AMD EPYC).", "Together these used 5.5 vCPU-minutes."]}}